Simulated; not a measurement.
{"formula": "Co5B16", "space_group": "Pmma", "property": "surface energy and work function", "of": {"face": "(1 0 1)", "terminations": ["B, with B at 0.52 Å, Co (out of CoB2) at 0.62 Å, B (out of CoB) at 0.92 Å and B at 1.31 Å beneath it as cut", "Co (out of CoB), with 2 B (out of CoB2) at 0.21 Å, B at 0.52 Å, Co at 0.70 Å and B at 1.04 Å beneath it as cut"]}, "method": {"name": "r²SCAN on a slab", "program": "dft", "known_error": "In our r²SCAN tests, work functions were 0.2 eV too low on average and up to 0.7 (37 faces of 16 crystals), and five elements' mean surface energies within 21% of measurement; compounds' are untested."}, "notes": ["The slab has no spin, so any moment that Co would take up at the face is left out.", "The surface stress is rough: in our test on one face of a metal, it went from 0.8 to 1.9 N/m with the mesh and the thickness.", "The cut isn't flat, but goes round some atoms.", "The slab's two sides differ, so its energy and stress are their means, and any pair of numbers is in the order of the terminations.", "The slab is bare and stoichiometric. A learned potential (PET-OMat) chose its cut and starting positions, from which r²SCAN relaxed it, with its middle held. A reconstruction may have been missed, and no other thickness was tried.", "The remaining notes are on the crystal's structure and ground state.", "r²SCAN puts the magnetic metals Cr, Fe and Co too low in energy beside many of their compounds, so one that has been made can seem unstable, most of all where that element is among its competing phases."], "values": {"mean_surface_energy_J_per_m2": 2.72, "work_function_eV": [5.09, 5.16], "mean_tensile_surface_stress_averaged_over_directions_N_per_m": 1.7, "outer_atoms_move_out_from_slab_middle_A": [{"B": -0.36}, {"Co": -0.3}]}, "structure": {"cell": {"a": 18.946, "b": 2.92, "c": 5.426}, "sites": [["Co", "2a", 0, 0, 0], ["Co", "4i", 0.1539, 0, 0.4285], ["Co", "4j", 0.1834, 0.5, 0.0488], ["B", "2e", 0.25, 0, 0.2142], ["B", "2f", 0.25, 0.5, 0.3905], ["B", "4i", 0.0686, 0, 0.6945], ["B", "4i", 0.105, 0, 0.0168], ["B", "4i", 0.1619, 0, 0.7889], ["B", "4j", 0.009, 0.5, 0.7073], ["B", "4j", 0.0713, 0.5, 0.4933], ["B", "4j", 0.077, 0.5, 0.1778], ["B", "4j", 0.2026, 0.5, 0.668]], "relaxed_in": "r²SCAN", "starting_structure": "a calculated one from the Materials Project", "slab": {"atoms": 84, "thickness_A": 10.4, "surface_cell": {"a": 2.92, "b": 19.71, "gamma": 90.0}}}, "ground_state": {"method": "r²SCAN", "program": "dft", "energy_above_hull_meV_per_atom": 30, "magnetic_order": "none"}, "notes_on_the_results": {"notes": ["The cut breaks 41.7 Co–B (2.07 to 2.47 Å), 13.9 B–B (1.64 to 1.88 Å) and 12.2 Co–Co (2.52 to 2.59 Å) bonds per nm², for the two new faces together."]}, "run_times": {"this_property": ["The learned potential PET-OMat, first guess at the structure, which DFT may not use (42 atoms): 8 s on 4 vCPUs (Intel Xeon).", "The learned potential PET-OMat, screening and relaxations of candidate slabs, 4 runs: from 91 s (at most 112 atoms, 1 face) to 9.0 min (at most 200 atoms, 8 faces) on 16 vCPUs (Intel Xeon), summing to 16 min.", "r²SCAN relaxation in a fixed cell, 5 runs (cell with vacuum): from 61 s (42 atoms, 91 k-points, 7 steps) to 2.2 min (84 atoms, 52 k-points, 7 steps) on 16 vCPUs (AMD EPYC), summing to 7.9 min.", "r²SCAN single point, 9 runs: from 31 s (42 atoms, 684 k-points) to 1.9 min (84 atoms, 57 k-points, cell with vacuum) on 16 vCPUs, summing to 9.5 min.", "Together these used 9.0 vCPU-hours.", "These runs were for 5 cuts of its faces together."]}}